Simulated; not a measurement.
{"formula": "Al7BN8", "space_group": "Cm", "property": "a dopant's or impurity's charge states, levels and formation energy", "of": {"defect": "Pd on B's site"}, "series": ["Guests on B's site in Al7BN8 (Cm)", "Pd on B's site in different crystals"], "results": {"r²SCAN": {"method": {"name": "r²SCAN supercell at one k-point, searched from several starting structures in PBEsol, corrected for its size, and set against HSE06's band edges, with the energies of the states that are stable or nearly so from a larger supercell of 240 atoms", "program": "VASP 6.6.1 for the supercells and the alignment of the band edges, and our DFT code for the host's permittivities, gap in HSE06 and competing phases, with our own scripts for the search, the relaxations and the size correction", "known_error": "As it's run here, against 33 measured levels of 4d and 5d metals on a site (21 in Si or Ge), this method was 0.18 eV off on average, or 14% of the gap (35% at worst), and mostly too high, where guessing mid-gap is 26% off. Any that it didn't find in the gap (5) count as at its edge. That passed our mark. The tests of the method as it's run here weren't blind: the calculation, and our rules for which values count, were refined after results on those cases had been seen, though nothing was fitted to them. Formation energies were checked only for 8 interstitial 3d metals in Si, and were 0.43 eV (16%) from measured ones on average, and mostly too low.", "formation_energies": "They are VASP's, all lowered by 0.06 eV, which is our DFT code's difference from it on single points at a charge of −1, each with its own elements. That is because VASP's PAW files here are lighter."}, "values": {"host_band_gap_in_HSE06_eV": 5.08, "stable_charges": [2, 1, 0, -1, -2, -3], "transition_levels": [{"charges": "+2/+1", "above_valence_band_eV": 0.29, "below_conduction_band_eV": 4.79}, {"charges": "+1/0", "above_valence_band_eV": 1.27, "below_conduction_band_eV": 3.81}, {"charges": "0/-1", "above_valence_band_eV": 2.16, "below_conduction_band_eV": 2.92}, {"charges": "-1/-2", "above_valence_band_eV": 3.06, "below_conduction_band_eV": 2.02}, {"charges": "-2/-3", "above_valence_band_eV": 4.06, "below_conduction_band_eV": 1.03}], "formation_energy_with_fermi_level_at_valence_band_top_eV": {"+3": 1.35, "+2": 1.01, "+1": 1.3, "0": 2.58, "-1": 4.74, "-2": 7.8, "-3": 11.86}, "formation_energy_with_fermi_level_in_mid_gap_eV": 2.2, "growth_for_these_energies": {"favours_the_defect": "most", "chemical_potentials_from_elements_at_0_K_eV": {"Pd": -0.13, "B": -1.72}, "in_equilibrium_with": ["the phases into which the crystal would decompose, in its place", "N₂ gas at 1000 K and 1 bar", "solid Pd₅Al₂ (structure by analogy)", "solid BN from the Materials Project", "solid AlN from the Materials Project"]}, "unpaired_electrons": {"+2": 1, "+1": 2, "0": null, "-1": null, "-2": 1, "-3": 0}, "capture_of_a_carrier": {"charge_before": 0, "captures": "electron", "zero_phonon_line_eV": 2.92, "relaxation_energy_eV": 0.57, "mean_phonon_energy_meV": 82, "huang_rhys_factor": 7.0, "classical_barrier_to_nonradiative_capture_eV": 2.4, "emission_peak_if_radiative_eV": 2.35, "emission_width_at_300_K_eV": 0.53}}, "bader_charges": {"method": "Bader's partition of r²SCAN's density in our DFT code, on VASP's structures and spins, in units of e. They are usually much smaller than formal charges.", "by_the_cell's_charge": {"+2": {"guest": 0.98, "atom_that_it_replaces": 2.16, "nearest_neighbours": [{"element": "N", "count": 4, "mean_charge": -1.87, "in_the_perfect_crystal": -2.41}]}, "+1": {"guest": 0.88, "atom_that_it_replaces": 2.16, "nearest_neighbours": [{"element": "N", "count": 4, "mean_charge": -1.98, "in_the_perfect_crystal": -2.41}]}, "0": {"guest": 0.77, "atom_that_it_replaces": 2.16, "nearest_neighbours": [{"element": "N", "count": 4, "mean_charge": -2.1, "in_the_perfect_crystal": -2.41}]}, "−1": {"guest": 0.58, "atom_that_it_replaces": 2.16, "nearest_neighbours": [{"element": "N", "count": 4, "mean_charge": -2.23, "in_the_perfect_crystal": -2.41}]}, "−2": {"guest": 0.23, "atom_that_it_replaces": 2.16, "nearest_neighbours": [{"element": "N", "count": 4, "mean_charge": -2.32, "in_the_perfect_crystal": -2.41}]}, "−3": {"guest": -0.25, "atom_that_it_replaces": 2.16, "nearest_neighbours": [{"element": "Al", "count": 1, "mean_charge": 2.49, "in_the_perfect_crystal": 2.5}, {"element": "N", "count": 4, "mean_charge": -2.38, "in_the_perfect_crystal": -2.41}]}}}, "second_code": {"method": "Our DFT code repeated the stable states in r²SCAN as single points on VASP's structures and spins, with its own PAW files and its own energies of the elements. It then searched each for a lower electronic state, with the spin free and the atoms held. The structures, the band edges, any change in a larger supercell and any hydrogen-like estimate are taken from the first calculation, so those aren't checked.", "levels_above_valence_band": {"(+2/+1)": {"VASP_eV": 0.29, "dft_eV": 0.29, "difference_as_percent_of_the_gap": 0.0}, "(+1/0)": {"VASP_eV": 1.27, "dft_eV": 1.26, "difference_as_percent_of_the_gap": -0.3}, "(0/−1)": {"VASP_eV": 2.16, "dft_eV": 2.13, "difference_as_percent_of_the_gap": -0.7}, "(−1/−2)": {"VASP_eV": 3.06, "dft_eV": 3.03, "difference_as_percent_of_the_gap": -0.7}, "(−2/−3)": {"VASP_eV": 4.06, "dft_eV": 4.04, "difference_as_percent_of_the_gap": -0.3}}, "formation_energy_from_the_elements_in_mid_gap": {"VASP_eV": 3.84, "dft_eV": 3.78, "difference_as_percent": -1.6}, "search_by_charge": {"+2": "It found no state more than 0.05 eV lower.", "+1": "It found no state more than 0.05 eV lower.", "0": "It found no state more than 0.05 eV lower.", "−1": "It found no state more than 0.05 eV lower.", "−2": "It found no state more than 0.05 eV lower.", "−3": "It found no state more than 0.05 eV lower."}}, "g0w0": {"method": "Our DFT code ran G₀W₀ from r²SCAN, without spin–orbit coupling, on the host's own cell, with a k-mesh of 3×3×3, and on the defect's closed shells, with the supercell's 96 sites and one k-point. A closed shell's quasiparticle gives the level with the atoms held, and our own code corrects that for the cell's size, taking its charge as a point. VASP's energy of the relaxation that follows is added where an electron leaves, and subtracted where one arrives. A level that takes several electrons at once is the mean of its steps. These levels weren't converged in the cell's size or checked against measurements, and a d or f level can depend strongly on the functional from which G₀W₀ starts.", "host's_gap_eV": 5.84, "levels": {"(−2/−3)": {"r²SCAN's_level_as_percent_of_HSE06's_gap": 80, "G₀W₀'s_level_above_its_valence_band_eV": 4.45, "as_percent_of_its_gap": 76, "steps": [{"from_charge": -3, "to_charge": -2, "G₀W₀'s_level_with_the_atoms_held_eV": 3.92, "r²SCAN's_relaxation_energy_eV": 0.81, "change_in_a_larger_supercell_eV": -0.28}]}}}}, "HSE06": {"method": {"name": "HSE06 supercell at one k-point, with the atoms relaxed from where r²SCAN left them after a search in PBEsol, and corrected for its size, with r²SCAN's changes of energy in a larger supercell of 240 atoms", "program": "Our DFT code, after the semilocal runs in VASP 6.6.1, with our own scripts for the search, the relaxations and the size correction", "known_error": "As it's run here, against 33 measured levels of 4d and 5d metals on a site (21 in Si or Ge), this method was 0.12 eV off on average, or 10% of the gap (32% at worst), and mostly too high, where guessing mid-gap is 26% off. Any that it didn't find in the gap (6) count as at its edge. That passed our mark. The tests of the method as it's run here weren't blind: the calculation, and our rules for which values count, were refined after results on those cases had been seen, though nothing was fitted to them."}, "values": {"host_band_gap_eV": 5.04, "stable_charges": [1, 0, -1, -2, -3], "transition_levels": [{"charges": "+1/0", "above_valence_band_eV": 0.95, "below_conduction_band_eV": 4.09}, {"charges": "0/-1", "above_valence_band_eV": 1.83, "below_conduction_band_eV": 3.21}, {"charges": "-1/-2", "above_valence_band_eV": 2.76, "below_conduction_band_eV": 2.28}, {"charges": "-2/-3", "above_valence_band_eV": 3.97, "below_conduction_band_eV": 1.08}], "capture_of_a_carrier": {"charge_before": -2, "captures": "hole", "zero_phonon_line_eV": 2.76, "relaxation_energy_eV": 0.66, "mean_phonon_energy_meV": 71, "huang_rhys_factor": 9.3, "classical_barrier_to_nonradiative_capture_eV": 1.67, "emission_peak_if_radiative_eV": 2.1, "emission_width_at_300_K_eV": 0.54}}}, "DD-RSH-CAM": {"method": {"name": "DD-RSH-CAM supercell at one k-point, with the atoms relaxed from where r²SCAN left them after a search in PBEsol, and corrected for its size, with r²SCAN's changes of energy in a larger supercell of 240 atoms", "program": "Our DFT code, after the semilocal runs in VASP 6.6.1, with our own scripts for the search, the relaxations and the size correction", "known_error": "As it's run here, against 31 measured levels of 4d and 5d metals on a site (21 in Si or Ge), this method was 0.17 eV off on average, or 13% of the gap (32% at worst), and mostly too high, where guessing mid-gap is 25% off. Any that it didn't find in the gap (6) count as at its edge. That passed our mark. It gave no value for 2 more. The tests of the method as it's run here weren't blind: the calculation, and our rules for which values count, were refined after results on those cases had been seen, though nothing was fitted to them."}, "values": {"host_band_gap_eV": 5.89, "stable_charges": [2, 1, 0, -1, -2, -3], "transition_levels": [{"charges": "+2/+1", "above_valence_band_eV": 0.22, "below_conduction_band_eV": 5.68}, {"charges": "+1/0", "above_valence_band_eV": 1.22, "below_conduction_band_eV": 4.67}, {"charges": "0/-1", "above_valence_band_eV": 2.26, "below_conduction_band_eV": 3.63}, {"charges": "-1/-2", "above_valence_band_eV": 3.35, "below_conduction_band_eV": 2.55}, {"charges": "-2/-3", "above_valence_band_eV": 4.73, "below_conduction_band_eV": 1.16}], "capture_of_a_carrier": {"charge_before": -2, "captures": "hole", "zero_phonon_line_eV": 3.35, "relaxation_energy_eV": 0.72, "mean_phonon_energy_meV": 72, "huang_rhys_factor": 10.0, "classical_barrier_to_nonradiative_capture_eV": 2.37, "emission_peak_if_radiative_eV": 2.62, "emission_width_at_300_K_eV": 0.57}}}}, "agreement": "The functionals r²SCAN, HSE06 and DD-RSH-CAM agree that this defect can turn positive (a donor level) or negative (an acceptor level), but not on its charges: in r²SCAN and DD-RSH-CAM it is stable at a charge of +2, +1, 0, −1, −2 and −3; in HSE06 at +1, 0, −1, −2 and −3. A level counts here however deep it is, and needn't dope the crystal. Of the levels that can be compared, (0/−1) differs most: r²SCAN, HSE06 and DD-RSH-CAM put it 43%, 36% and 38% of the way up their gaps, and differ by 7% of the gap. These results aren't independent: the hybrids start from r²SCAN's structures and spins, or from each other's, and try no other charge, and r²SCAN takes HSE06's band edges.", "formation_energy_from_the_elements_in_mid_gap": {"about": "The guest comes from its element at 0 K, and any atom that it replaces returns to its own, so no compound limits their chemical potentials. The Fermi level is in the middle of HSE06's gap, and each method has its own lowest charge there. The elements have r²SCAN's structures and magnetic orders in each method, but for weak moments and moves worth under 0.05 eV, and any change that r²SCAN found in a larger supercell is added in each. Unless it's noted otherwise, the r²SCAN and rev-vdW-DF2 values are VASP's, shifted by our DFT code's difference from it on single points in r²SCAN. The HSE06 value comes from the same code and supercells as its levels, with no dispersion forces. The rev-vdW-DF2 value comes from single points in VASP on r²SCAN's structures and spins, at each charge within 0.5 eV of the lowest in r²SCAN. HSE06's and rev-vdW-DF2's formation energies haven't been checked against measurements. HSE06's value rests on elemental Pd, and a hybrid is poorly suited to a metal with partly filled d bands.", "r²SCAN": {"program": "VASP, shifted towards our DFT code", "charge": -1, "energy_eV": 3.78}, "HSE06": {"program": "our DFT code", "charge": -1, "energy_eV": 3.46, "by_charge_with_fermi_level_at_valence_band_top_eV": {"+1": 3.2, "0": 4.16, "−1": 5.99, "−2": 8.75, "−3": 12.71}}, "rev-vdW-DF2": {"program": "VASP, shifted towards our DFT code", "charge": -1, "energy_eV": 4.08}, "agreement": {"on_the_sign": "they agree", "spread_eV": 0.62, "spread_as_percent_of_the_mean_size": 16}}, "explaining_quantities": {"about": "These are for the first supercell, and the charges that came out stable, except those whose energy is only an estimate. Each functional relaxes from the last one's structure, and stops once it's predicted to gain under 8 meV more (16 in r²SCAN, after its first step), so distances may be a few hundredths of an Å off its own minimum, or still the last one's. One k-point can split bonds that should be equal, by as much as 6% for a soft centre in a narrow gap, and so a splitting of that size doesn't show a real distortion. A guest's move off its site may be false too. Orbitals are Kohn–Sham ones at the supercell's one k-point, which misses the band edges, and count from that functional's own valence-band top with no correction for the cell's charge, so they aren't transition levels. The nearest atoms needn't all be bonded.", "host_band_edges_on_r²SCAN's_structure_with_the_mean_potentials_aligned": {"r²SCAN": {"valence_band_top_eV": 0.0, "conduction_band_bottom_eV": 4.35}, "HSE06": {"valence_band_top_eV": -0.65, "conduction_band_bottom_eV": 4.43}}, "host_static_permittivity_in_r²SCAN_principal_values": [8.9, 9.5, 9.6], "r²SCAN": {"moments_and_shares": "within VASP's atomic spheres", "nearest_atoms_of_the_replaced_atom_Å": {"N": [1.63, 1.68, 1.71, 1.71]}, "by_charge": {"+2": {"nearest_atoms_Å": {"N": [2.02, 2.03, 2.04, 2.04]}, "guest_off_its_site_Å": 0.25, "largest_move_of_a_host_atom_Å": 0.43, "the_cell's_moment_μB": 1, "moment_on_the_guest_μB": 0.38, "highest_filled_orbital": {"eV": -0.24, "percent_on_the_guest": 26}, "lowest_empty_orbital": {"eV": 0.15, "percent_on_the_guest": 42}}, "+1": {"nearest_atoms_Å": {"N": [2.05, 2.09, 2.09, 2.09]}, "guest_off_its_site_Å": 0.23, "largest_move_of_a_host_atom_Å": 0.46, "the_cell's_moment_μB": 2, "moment_on_the_guest_μB": 0.79, "highest_filled_orbital": {"eV": 0.04, "percent_on_the_guest": 38}, "lowest_empty_orbital": {"eV": 0.92, "percent_on_the_guest": 48}}, "0": {"is_settled": false, "nearest_atoms_Å": {"N": [2.12, 2.12, 2.12, 2.12]}, "guest_off_its_site_Å": 0.11, "largest_move_of_a_host_atom_Å": 0.46, "the_cell's_moment_μB": 3, "moment_on_the_guest_μB": 1.35, "highest_filled_orbital": {"eV": 0.7, "percent_on_the_guest": 44}, "lowest_empty_orbital": {"eV": 1.46, "percent_on_the_guest": 60}}, "-1": {"is_settled": false, "nearest_atoms_Å": {"N": [2.18, 2.18, 2.18, 2.21]}, "guest_off_its_site_Å": 0.19, "largest_move_of_a_host_atom_Å": 0.61, "the_cell's_moment_μB": 2, "moment_on_the_guest_μB": 1.08, "highest_filled_orbital": {"eV": 1.38, "percent_on_the_guest": 62}, "lowest_empty_orbital": {"eV": 2.0, "percent_on_the_guest": 68}}, "-2": {"nearest_atoms_Å": {"N": [2.18, 2.25, 2.26, 2.4]}, "guest_off_its_site_Å": 0.24, "largest_move_of_a_host_atom_Å": 0.67, "the_cell's_moment_μB": 1, "moment_on_the_guest_μB": 0.64, "highest_filled_orbital": {"eV": 1.95, "percent_on_the_guest": 72}, "lowest_empty_orbital": {"eV": 2.91, "percent_on_the_guest": 74}}, "-3": {"nearest_atoms_Å": {"N": [2.29, 2.31, 2.35, 2.51], "Al": [2.77, 2.83]}, "guest_off_its_site_Å": 0.29, "largest_move_of_a_host_atom_Å": 0.75, "the_cell's_moment_μB": 0, "highest_filled_orbital": {"eV": 2.66, "percent_on_the_guest": 79}, "lowest_empty_orbital": {"eV": 5.22, "percent_on_the_guest": 1}}}}, "HSE06": {"moments_and_shares": "Hirshfeld's and Voronoi's, in our DFT code", "nearest_atoms_of_the_replaced_atom_Å": {"N": [1.63, 1.68, 1.71, 1.71]}, "by_charge": {"+1": {"nearest_atoms_Å": {"N": [2.01, 2.07, 2.07, 2.08]}, "guest_off_its_site_Å": 0.24, "largest_move_of_a_host_atom_Å": 0.45, "the_cell's_moment_μB": 2, "moment_on_the_guest_μB": 0.79, "highest_filled_orbital": {"eV": -0.07, "percent_on_the_guest": 20}, "lowest_empty_orbital": {"eV": 1.79, "percent_on_the_guest": 38}}, "0": {"nearest_atoms_Å": {"N": [2.1, 2.11, 2.11, 2.11]}, "guest_off_its_site_Å": 0.11, "largest_move_of_a_host_atom_Å": 0.45, "the_cell's_moment_μB": 3, "moment_on_the_guest_μB": 1.41, "highest_filled_orbital": {"eV": 0.55, "percent_on_the_guest": 27}, "lowest_empty_orbital": {"eV": 2.36, "percent_on_the_guest": 45}}, "-1": {"nearest_atoms_Å": {"N": [2.16, 2.17, 2.18, 2.22]}, "guest_off_its_site_Å": 0.18, "largest_move_of_a_host_atom_Å": 0.61, "the_cell's_moment_μB": 2, "moment_on_the_guest_μB": 1.14, "highest_filled_orbital": {"eV": 1.14, "percent_on_the_guest": 39}, "lowest_empty_orbital": {"eV": 2.96, "percent_on_the_guest": 54}}, "-2": {"nearest_atoms_Å": {"N": [2.17, 2.26, 2.26, 2.39]}, "guest_off_its_site_Å": 0.22, "largest_move_of_a_host_atom_Å": 0.67, "the_cell's_moment_μB": 1, "moment_on_the_guest_μB": 0.68, "highest_filled_orbital": {"eV": 1.73, "percent_on_the_guest": 50}, "lowest_empty_orbital": {"eV": 4.1, "percent_on_the_guest": 61}}, "-3": {"nearest_atoms_Å": {"N": [2.28, 2.3, 2.35, 2.52], "Al": [2.78, 2.83]}, "guest_off_its_site_Å": 0.3, "largest_move_of_a_host_atom_Å": 0.75, "the_cell's_moment_μB": 0, "highest_filled_orbital": {"eV": 2.52, "percent_on_the_guest": 61}, "lowest_empty_orbital": {"eV": 5.89, "percent_on_the_guest": 0}}}}, "DD-RSH-CAM": {"moments_and_shares": "Hirshfeld's and Voronoi's, in our DFT code", "nearest_atoms_of_the_replaced_atom_Å": {"N": [1.63, 1.68, 1.71, 1.71]}, "by_charge": {"+2": {"nearest_atoms_Å": {"N": [1.96, 1.99, 2.0, 2.05]}, "guest_off_its_site_Å": 0.24, "largest_move_of_a_host_atom_Å": 0.43, "the_cell's_moment_μB": 1, "moment_on_the_guest_μB": 0.29, "highest_filled_orbital": {"eV": -0.3, "percent_on_the_guest": 0}, "lowest_empty_orbital": {"eV": 1.9, "percent_on_the_guest": 35}}, "+1": {"nearest_atoms_Å": {"N": [2.0, 2.07, 2.08, 2.09]}, "guest_off_its_site_Å": 0.21, "largest_move_of_a_host_atom_Å": 0.45, "the_cell's_moment_μB": 2, "moment_on_the_guest_μB": 0.8, "highest_filled_orbital": {"eV": -0.2, "percent_on_the_guest": 11}, "lowest_empty_orbital": {"eV": 2.76, "percent_on_the_guest": 37}}, "0": {"nearest_atoms_Å": {"N": [2.1, 2.11, 2.11, 2.11]}, "guest_off_its_site_Å": 0.11, "largest_move_of_a_host_atom_Å": 0.44, "the_cell's_moment_μB": 3, "moment_on_the_guest_μB": 1.49, "highest_filled_orbital": {"eV": 0.32, "percent_on_the_guest": 20}, "lowest_empty_orbital": {"eV": 3.46, "percent_on_the_guest": 46}}, "-1": {"nearest_atoms_Å": {"N": [2.16, 2.16, 2.18, 2.23]}, "guest_off_its_site_Å": 0.17, "largest_move_of_a_host_atom_Å": 0.61, "the_cell's_moment_μB": 2, "moment_on_the_guest_μB": 1.26, "highest_filled_orbital": {"eV": 0.99, "percent_on_the_guest": 31}, "lowest_empty_orbital": {"eV": 4.22, "percent_on_the_guest": 58}}, "-2": {"nearest_atoms_Å": {"N": [2.19, 2.28, 2.28, 2.4]}, "guest_off_its_site_Å": 0.19, "largest_move_of_a_host_atom_Å": 0.67, "the_cell's_moment_μB": 1, "moment_on_the_guest_μB": 0.76, "highest_filled_orbital": {"eV": 1.64, "percent_on_the_guest": 45}, "lowest_empty_orbital": {"eV": 5.58, "percent_on_the_guest": 62}}, "-3": {"nearest_atoms_Å": {"N": [2.3, 2.32, 2.37, 2.56], "Al": [2.77, 2.84]}, "guest_off_its_site_Å": 0.31, "largest_move_of_a_host_atom_Å": 0.77, "the_cell's_moment_μB": 0, "highest_filled_orbital": {"eV": 2.48, "percent_on_the_guest": 59}, "lowest_empty_orbital": {"eV": 6.82, "percent_on_the_guest": 1}}}}}, "structure": {"host": {"relaxed_in": "r²SCAN", "relaxed_by": "our DFT code", "cell": {"a": 9.766, "b": 6.092, "c": 7.183, "beta": 132.7}, "sites": [["Al", "2a", 0, 0, 0], ["Al", "2a", 0.0951, 0, 0.6771], ["Al", "2a", 0.5158, 0, 0.004], ["Al", "4b", 0.2637, 0.2519, 0.5113], ["Al", "4b", 0.3422, 0.2447, 0.1726], ["B", "2a", 0.5887, 0, 0.6741], ["N", "2a", 0.3234, 0, 0.0039], ["N", "2a", 0.4203, 0, 0.671], ["N", "2a", 0.7938, 0, 0.9766], ["N", "2a", 0.9055, 0, 0.6749], ["N", "4b", 0.0727, 0.2707, 0.5221], ["N", "4b", 0.1504, 0.2458, 0.1743]], "starting_structure": "an ordered model of a disordered alloy, made by putting other elements into a structure from the Materials Project or the Crystallography Open Database and relaxing it with the learned potential PET-OMat"}, "defect_in_r²SCAN": {"supercell_vectors_Å": [[9.766, 0.0, 0.005], [4.883, -9.137, 0.003], [-0.018, 0.0, -10.558]], "the_16_nearest_atoms_from_the_guest_by_charge_Å": {"+2": [["N", 0.37, 0.02, 1.98], ["N", 0.46, 1.76, -0.9], ["N", 0.46, -1.76, -0.92], ["N", -2.04, 0.01, 0.05], ["N", 2.69, 0.0, 0.06], ["Al", 2.27, 0.01, 1.88], ["Al", 2.36, -1.6, -0.85], ["Al", 2.37, 1.61, -0.84], ["Al", -0.23, 1.56, -2.69], ["Al", -0.23, -1.55, -2.69], ["Al", -0.22, -3.18, 0.1], ["Al", -0.22, 3.19, 0.11], ["Al", -2.62, 0.01, 1.86], ["Al", -2.69, -1.58, -0.82], ["Al", -0.23, -1.62, 2.78], ["Al", -2.69, 1.59, -0.82]], "+1": [["N", -2.05, 0.0, 0.02], ["N", 0.39, 0.0, 2.05], ["N", 0.47, -1.78, -0.99], ["N", 0.47, 1.78, -0.99], ["N", 2.68, 0.0, 0.03], ["Al", 2.25, 0.0, 1.87], ["Al", 2.35, -1.6, -0.89], ["Al", 2.35, 1.61, -0.89], ["Al", -0.21, 1.55, -2.72], ["Al", -0.21, -1.55, -2.72], ["Al", -0.2, -3.17, 0.05], ["Al", -0.2, 3.17, 0.05], ["Al", -2.6, 0.0, 1.82], ["Al", -0.21, -1.62, 2.76], ["Al", -2.67, 1.57, -0.85], ["Al", -0.21, 1.62, 2.77]], "0, not settled": [["N", 0.63, 1.77, -0.97], ["N", 0.63, -1.78, -0.97], ["N", -2.12, 0.0, 0.02], ["N", 0.54, 0.0, 2.05], ["N", 2.92, 0.0, 0.05], ["Al", 2.39, 0.0, 1.84], ["Al", 2.49, 1.57, -0.86], ["Al", 2.49, -1.58, -0.86], ["Al", -0.06, 1.55, -2.68], ["Al", -0.06, -1.56, -2.68], ["Al", -2.51, 0.0, 1.82], ["Al", -2.57, 1.57, -0.84], ["Al", -2.57, -1.57, -0.84], ["Al", -0.06, 3.15, 0.05], ["Al", -0.06, -3.15, 0.05], ["Al", -0.06, 1.6, 2.76]], "-1, not settled": [["N", -2.18, 0.03, 0.08], ["N", 0.58, 1.89, -0.93], ["N", 0.48, 0.04, 2.13], ["N", 0.6, -1.89, -0.98], ["N", 2.85, 0.02, 0.1], ["Al", 2.4, -1.57, -0.81], ["Al", 2.31, 0.03, 1.89], ["Al", 2.4, 1.61, -0.8], ["Al", -0.12, -1.54, -2.62], ["Al", -0.12, 1.59, -2.6], ["Al", -2.62, -1.53, -0.77], ["Al", -0.12, -3.13, 0.1], ["Al", -2.62, 1.59, -0.77], ["Al", -2.55, 0.03, 1.86], ["Al", -0.12, 3.18, 0.11], ["Al", -0.12, -1.55, 2.8]], "-2": [["N", -2.18, 0.01, 0.17], ["N", 0.64, -1.96, -0.91], ["N", 0.64, 1.97, -0.9], ["N", 0.52, 0.01, 2.35], ["N", 2.87, 0.01, 0.2], ["Al", -0.11, -1.53, -2.49], ["Al", -0.11, 1.54, -2.49], ["Al", 2.41, -1.58, -0.71], ["Al", 2.41, 1.59, -0.71], ["Al", 2.3, 0.01, 2.0], ["Al", -2.59, -1.55, -0.67], ["Al", -2.59, 1.56, -0.67], ["Al", -0.1, -3.15, 0.2], ["Al", -0.1, 3.16, 0.2], ["Al", -2.51, 0.01, 1.95], ["Al", -0.1, -1.57, 2.9]], "-3": [["N", -2.27, 0.06, 0.27], ["N", 0.87, -1.96, -0.84], ["N", 0.85, 2.03, -0.82], ["N", 0.71, 0.05, 2.41], ["Al", 0.06, -1.45, -2.36], ["Al", 0.06, 1.56, -2.36], ["Al", -2.41, -1.51, -0.58], ["Al", -2.42, 1.62, -0.58], ["Al", 2.6, -1.5, -0.6], ["Al", 0.07, -3.07, 0.29], ["Al", 2.59, 1.59, -0.6], ["Al", -2.36, 0.05, 2.06], ["N", 3.16, 0.05, 0.3], ["Al", 0.07, 3.17, 0.29], ["Al", 2.49, 0.05, 2.06], ["Al", 0.07, -1.52, 2.97]]}}}, "notes": {"on all the methods": ["Charges from +3 to −3 were calculated, in a supercell of 96 atoms whose images lie 9.8 Å apart. There, at one mean-value k-point, away from Γ, VASP relaxed 66 defect structures with PBEsol, and then, with r²SCAN, the best at each charge that the defect held. A relaxation stops, often at its first step in the second functional, once it is predicted to gain under 4 meV more in the first or 8 meV in the second (16 after its first step), and that gain is counted. One that runs out of steps may have up to 50 meV left. The size correction (after Kumagai and Oba) uses a static permittivity of 8.9 to 9.6 by axis. Of the structures in PBEsol, 28 began from random distortions, at charges of +3, +2, +1, 0, −1, −2 and −3. Where PBEsol left other forms near the best there, the lowest few were relaxed in r²SCAN too. Last, two in PBEsol began from the best structure of a nearby charge. That stage found no clearly lower state that is counted.", "Only the nearest neighbours are listed, so longer bonds may be left out.", "Every value leaves out spin–orbit coupling, which in r²SCAN hardly changes the host's gap.", "The host was relaxed with its symmetry kept. On a coarser k-mesh that both codes took, VASP's gap with the supercell's PAW files differs from our DFT code's in HSE06 by −0.005 eV (−0.1%), and in DD-RSH-CAM by −0.019 eV (−0.3%).", "DD-RSH-CAM's share of exact exchange comes from the electronic permittivity in r²SCAN, and wasn't made self-consistent. Fitted to the screening in the random-phase approximation on r²SCAN's bands, its inverse range is 1.45 Å⁻¹.", "The search can still miss a lower structure. In 91 settled defects of a random sample, twelve further random starting structures at each charge that they held lowered the least energy at some Fermi level by over 0.1 eV in 11, in r²SCAN's first supercell. The median of those falls was 0.4 eV (17% of the gap), and the largest 1.9 eV. Counting unstable charges too, 27 of 424 states fell by over 0.1 eV. This record's values include no such further random structures.", "To scale any error here, 0.1 eV is 2% of this crystal's gap in HSE06. The tests and other runs of ours that the methods' notes cite mostly used earlier builds of the programs."], "on r²SCAN": ["Aligned by the mean electrostatic potential, HSE06's valence-band top lies 0.65 eV below r²SCAN's, and its conduction-band bottom 0.08 eV above r²SCAN's, whose gap is 4.35 eV with the supercell's settings. Unless it is said below, a deep level stays put while those edges move, so its depth changes by that edge's shift.", "With r²SCAN, VASP also relaxed the states that are stable or nearly so in a larger supercell, of 240 atoms whose images lie 14.4 Å apart, and corrected them likewise. That changed their energies by −0.19 eV at +2, −0.13 eV at +1, −0.10 eV at 0, −0.17 eV at −1, −0.25 eV at −2 and −0.53 eV at −3. The results include those changes, while the structures and the relaxation that follows a capture are the first cell's. Any other charge takes the change of the nearest one that was repeated. Counting from the valence-band top, the first cell alone gave (+2/+1) at 0.23 eV; (+1/0) at 1.24 eV; (0/−1) at 2.24 eV; (−1/−2) at 3.15 eV; (−2/−3) at 4.33 eV. A still larger cell might move (−2/−3) and the formation energy by up to as much again, either way.", "At a charge of −1, with two unpaired electrons and 63% of the atoms' spin on one Pd, it has 4 N at 2.18 to 2.21 Å, where B had 4 N at 1.63 to 1.71 Å. At a charge of −2, with one unpaired electron and 71% of the atoms' spin on one Pd, it has 4 N at 2.18 to 2.40 Å, where B had 4 N at 1.63 to 1.71 Å. At a charge of 0, with three unpaired electrons and 55% of the atoms' spin on one Pd, it has 4 N at 2.12 Å, where B had 4 N at 1.63 to 1.71 Å. At a charge of +1, with two unpaired electrons and 49% of the atoms' spin on one Pd, it has 4 N at 2.05 to 2.09 Å, where B had 4 N at 1.63 to 1.71 Å. At a charge of −3, it has 4 N at 2.29 to 2.51 Å and 1 Al at 2.77 Å, where B had 4 N at 1.63 to 1.71 Å, and lies 0.3 Å off the site, and 3 N atoms have moved 0.7 Å away from the defect's site.", "These energies put the crystal 135 meV per atom above its competing phases of other formulas, so it is taken as level with them, which narrows the chemical potentials' range or fixes them.", "At a charge of 0 the defect can capture an electron from the conduction-band bottom, which frees 2.92 eV. The atoms then move, by 1.3 amu^½ Å in mass-weighted distance, and give 0.57 eV to phonons, so the emission peaks at 2.35 eV. Of that relaxation, 0.23 eV is the correction for the cell's size, mostly for the ions' polarisation beyond it. The motion and its forces are only those within the cell. By the forces that set off that motion, the phonons' mean energy is 82 meV, and so the Huang–Rhys factor is 7.0. That makes the band 0.51 eV wide at half its height in the cold, and 0.53 eV at 300 K. The two states' parabolas cross 2.4 eV up, which is the classical barrier to capture without light. Any error in HSE06's gap passes into these energies. Stiff modes rule the phonons' mean energy, so the Huang–Rhys factor is a lower bound. This isn't the light of a transition within Pd's own d or f shells, which wasn't calculated. The electron is taken from its band's edge, though by this method it first traps itself in this crystal, by perhaps 0.32 eV, which would lower the zero-phonon line by as much. In our tests of an earlier version of this method in GaN, emission peaks were 0.15 to 0.9 eV too low, or 4 to 26% of its gap.", "Where Pd has a partly filled d or f shell, its levels are less sure, since r²SCAN misplaces such a shell. The spin isn't settled, since in the first supercell, with one unpaired electron the charge of 0 lies only about 0.08 eV higher than with three; and with no unpaired electrons the charge of −1 lies only about 0.11 eV higher than with two. That near the valence-band top, and at so high a charge, (+2/+1) may not lie in the gap at all, given the error of the correction for the cell's size.", "N₂ is taken as no richer than at 1000 K and 1 bar, and all else is at 0 K. With the Fermi level less than 1.18 eV below the conduction-band bottom its energy is below zero, so it would form until it had pushed the Fermi level back. No growth is in equilibrium with so unstable a crystal. ", "The supercell's shape and volume were held, and the strain around this Pd reaches its images, so the formation energies may be too high or too low.", "At a charge of +3, where it isn't stable, the last carriers may be the band's own, which only so small a cell holds near the defect. The size correction reaches 2.3 eV in the first supercell, so the energy at a charge of +3 is less sure. The level (+2/+1) lies inside r²SCAN's own valence band, and would leave the gap if it moved with that edge to HSE06's. Its structure at a charge of +2 isn't described here, and may differ by bonds that are broken or made. HSE06 often makes so wide a gap too narrow, by a few tenths of an eV or, in the widest, by over 2 eV, so levels may lie further from one edge or both than is given, and one just inside the true gap may be missed. The edges' error also passes into the formation energies of charged states, and of those with a shallow or localised carrier.", "The chemical potentials rest on energies at 0 K in r²SCAN, by our DFT code, of the elements, the host and any competing phases, each relaxed within its symmetry and searched for lower magnetic states in small cells. Those phases were picked from lists of known and predicted crystals by earlier calculations and learned potentials' estimates, so one may have been missed. Unmeasured cells that seem to be only the host with a little of the guest weren't counted.", "The potentials depend on a compound of which our lists have no measured structure. If it isn't really so stable, the defect would usually cost less."], "on HSE06": ["Our DFT code then relaxed the perfect cell and nine of the defect's structures in HSE06, on the same lattice. The perfect cell's atoms moved by up to 0.01 Å, which gained 0.01 eV, and the defect's structures were given the same moves beforehand. The valence-band top and the gap of 5.04 eV are HSE06's by our DFT code for the crystal's own cell, whose atoms were relaxed likewise, but on a k-mesh and with its symmetry kept. That narrowed the gap by 0.04 eV.", "At each structure's end our DFT code searched for a lower electronic state, with the net spin free. The atoms were held in that search, so it can miss a state that is lower only once they have moved. For the states that count it found none more than 0.03 eV lower.", "With r²SCAN, VASP also relaxed the states that are stable or nearly so in a larger supercell, of 240 atoms whose images lie 14.4 Å apart, and corrected them likewise. That changed their energies by −0.19 eV at +2, −0.13 eV at +1, −0.10 eV at 0, −0.17 eV at −1, −0.25 eV at −2 and −0.53 eV at −3. HSE06 wasn't run in that cell, and its energies at those charges are given the same changes. A still larger cell might move a level by up to as much again, either way. Any other charge takes the change of the nearest one that was repeated.", "As the Fermi level rises through the gap, the defect's charge goes from +1 to 0, then −1, then −2, then −3. (+1/0) lies 0.95 eV above the valence-band top and 4.09 eV below the conduction-band bottom. (0/−1) lies 1.83 eV above the valence-band top and 3.21 eV below the conduction-band bottom. (−1/−2) lies 2.76 eV above the valence-band top and 2.28 eV below the conduction-band bottom. (−2/−3) lies 3.97 eV above the valence-band top and 1.08 eV below the conduction-band bottom.", "Counting from the valence-band top, the study from r²SCAN's energies, in HSE06's gap of 5.08 eV on r²SCAN's structure, has (+2/+1) at 0.29 eV; (+1/0) at 1.27 eV; (0/−1) at 2.16 eV; (−1/−2) at 3.06 eV; (−2/−3) at 4.06 eV.", "At a charge of −1, with two unpaired electrons and 57% of the atoms' spin on one Pd, it has 4 N at 2.16 to 2.22 Å, where B had 4 N at 1.63 to 1.71 Å. At a charge of 0, with three unpaired electrons and 47% of the atoms' spin on one Pd, it has 4 N at 2.11 Å, where B had 4 N at 1.63 to 1.71 Å. At a charge of −2, with one unpaired electron and 68% of the atoms' spin on one Pd, it has 4 N at 2.17 to 2.39 Å, where B had 4 N at 1.63 to 1.71 Å. At a charge of +1, with two unpaired electrons and 39% of the atoms' spin on one Pd, it has 4 N at 2.01 to 2.08 Å, where B had 4 N at 1.63 to 1.71 Å. At a charge of −3, it has 4 N at 2.28 to 2.52 Å and 1 Al at 2.78 Å, where B had 4 N at 1.63 to 1.71 Å, and lies 0.3 Å off the site, and 3 N atoms have moved 0.7 to 0.8 Å away from the defect's site.", "The defect's own relaxation in HSE06 gained 0.10 eV at +3, 0.04 eV at +2, 0.01 eV at +1, 0.01 eV at 0, 0.01 eV at −1, 0.01 eV at −2 and 0.01 eV at −3.", "At a charge of −2 the defect can capture a hole from the valence-band top, which frees 2.76 eV. The atoms then move, by 1.3 amu^½ Å in mass-weighted distance, and give 0.66 eV to phonons, so the emission peaks at 2.10 eV. Of that relaxation, 0.22 eV is the correction for the cell's size, mostly for the ions' polarisation beyond it. The motion and its forces are only those within the cell. By the forces that set off that motion, the phonons' mean energy is 71 meV, and so the Huang–Rhys factor is 9.3. That makes the band 0.51 eV wide at half its height in the cold, and 0.54 eV at 300 K. The two states' parabolas cross 1.7 eV up, which is the classical barrier to capture without light. Any error in HSE06's gap passes into these energies. Stiff modes rule the phonons' mean energy, so the Huang–Rhys factor is a lower bound. This isn't the light of a transition within Pd's own d or f shells, which wasn't calculated. This hybrid's light, as it's calculated here, wasn't checked against measurement.", "Where Pd has a partly filled d or f shell, its levels are less sure, since its starting structures and spins come from semilocal functionals, and a hybrid too can misplace such a shell.", "HSE06 often makes so wide a gap too narrow, by a few tenths of an eV or, in the widest, by over 2 eV, so levels may lie further from one edge or both than is given, and one just inside the true gap may be missed."], "on DD-RSH-CAM": ["Our DFT code then relaxed the perfect cell and nine of the defect's structures in DD-RSH-CAM, on the same lattice. The perfect cell's atoms hardly moved. The valence-band top and the gap of 5.89 eV are DD-RSH-CAM's by our DFT code for the crystal's own cell, whose atoms were relaxed likewise, but on a k-mesh and with its symmetry kept. That hardly changed the gap. DD-RSH-CAM's share of exact exchange falls from 100% at short range to 23% at long range, which is the inverse of the crystal's electronic permittivity, and is half way between at 0.3 Å.", "At each structure's end our DFT code searched for a lower electronic state, with the net spin free. The atoms were held in that search, so it can miss a state that is lower only once they have moved. For the states that count it found none more than 0.03 eV lower.", "With r²SCAN, VASP also relaxed the states that are stable or nearly so in a larger supercell, of 240 atoms whose images lie 14.4 Å apart, and corrected them likewise. That changed their energies by −0.19 eV at +2, −0.13 eV at +1, −0.10 eV at 0, −0.17 eV at −1, −0.25 eV at −2 and −0.53 eV at −3. DD-RSH-CAM wasn't run in that cell, and its energies at those charges are given the same changes. A still larger cell might move a level by up to as much again, either way. Any other charge takes the change of the nearest one that was repeated.", "As the Fermi level rises through the gap, the defect's charge goes from +2 to +1, then 0, then −1, then −2, then −3. (+2/+1) lies 0.22 eV above the valence-band top and 5.68 eV below the conduction-band bottom. (+1/0) lies 1.22 eV above the valence-band top and 4.67 eV below the conduction-band bottom. (0/−1) lies 2.26 eV above the valence-band top and 3.63 eV below the conduction-band bottom. (−1/−2) lies 3.35 eV above the valence-band top and 2.55 eV below the conduction-band bottom. (−2/−3) lies 4.73 eV above the valence-band top and 1.16 eV below the conduction-band bottom.", "Counting from the valence-band top, the study from r²SCAN's energies, in HSE06's gap of 5.1 eV, has (+2/+1) at 0.29 eV; (+1/0) at 1.27 eV; (0/−1) at 2.16 eV; (−1/−2) at 3.06 eV; (−2/−3) at 4.06 eV. That puts (+2/+1) 4.79 eV, (+1/0) 3.81 eV, (0/−1) 2.92 eV, (−1/−2) 2.02 eV and (−2/−3) 1.03 eV below HSE06's conduction-band bottom.", "At a charge of −1, with two unpaired electrons and 63% of the atoms' spin on one Pd, it has 4 N at 2.16 to 2.23 Å, where B had 4 N at 1.63 to 1.71 Å. At a charge of 0, with three unpaired electrons and 50% of the atoms' spin on one Pd, it has 4 N at 2.11 Å, where B had 4 N at 1.63 to 1.71 Å. At a charge of −2, with one unpaired electron and 74% of the atoms' spin on one Pd, it has 4 N at 2.19 to 2.40 Å, where B had 4 N at 1.63 to 1.71 Å. At a charge of +1, with two unpaired electrons and 38% of the atoms' spin on one Pd, it has 4 N at 2.00 to 2.09 Å, where B had 4 N at 1.63 to 1.71 Å. At a charge of −3, it has 4 N at 2.30 to 2.56 Å and 1 Al at 2.77 Å, where B had 4 N at 1.63 to 1.71 Å, and lies 0.3 Å off the site, and 4 N atoms have moved 0.6 to 0.8 Å away from the defect's site.", "The defect's own relaxation in DD-RSH-CAM gained 0.15 eV at +3, 0.05 eV at +2, 0.02 eV at +1, 0.01 eV at 0, 0.02 eV at −1, 0.03 eV at −2 and 0.02 eV at −3.", "At a charge of −2 the defect can capture a hole from the valence-band top, which frees 3.35 eV. The atoms then move, by 1.3 amu^½ Å in mass-weighted distance, and give 0.72 eV to phonons, so the emission peaks at 2.62 eV. Of that relaxation, 0.23 eV is the correction for the cell's size, mostly for the ions' polarisation beyond it. The motion and its forces are only those within the cell. By the forces that set off that motion, the phonons' mean energy is 72 meV, and so the Huang–Rhys factor is 10. That makes the band 0.54 eV wide at half its height in the cold, and 0.57 eV at 300 K. The two states' parabolas cross 2.4 eV up, which is the classical barrier to capture without light. Any error in DD-RSH-CAM's gap passes into these energies. Stiff modes rule the phonons' mean energy, so the Huang–Rhys factor is a lower bound. This isn't the light of a transition within Pd's own d or f shells, which wasn't calculated. This hybrid's light, as it's calculated here, wasn't checked against measurement.", "Where Pd has a partly filled d or f shell, its levels are less sure, since its starting structures and spins come from semilocal functionals, and a hybrid too can misplace such a shell. That near the valence-band top, and at so high a charge, (+2/+1) may not lie in the gap at all, given the error of the correction for the cell's size.", "The search can miss holes that are trapped on separate anions, and the hybrid was given a further start for them only where its notes say so, on one choice of atoms. So a state with several holes may lie lower than any here, by some tenths of an eV or more, which would move or add levels on the valence band's side."]}, "run_times": ["HSE06 single point, with a search for lower states, in our DFT code, 2 runs (96 atoms): 156 to 893 s each on 8 vCPUs (AMD EPYC, Intel Xeon).", "HSE06 relaxation, with a search for lower states, in our DFT code, 10 runs (96 atoms): 151 to 1,493 s each on 8 vCPUs (AMD EPYC, Intel Xeon).", "HSE06 band edges of the host in our DFT code (16 atoms): 18 s on 16 vCPUs (AMD EPYC).", "HSE06 relaxation of the host's own cell in our DFT code (16 atoms): 50 s on 8 vCPUs (AMD EPYC).", "HSE06 band edges of the host in our DFT code (16 atoms): 128 s on 8 vCPUs (Intel Xeon).", "DD-RSH-CAM single point, with a search for lower states, in our DFT code, 2 runs (96 atoms): 243 to 1,314 s each on 8 vCPUs (AMD EPYC, Intel Xeon).", "DD-RSH-CAM relaxation, with a search for lower states, in our DFT code, 10 runs (96 atoms): 151 to 2,920 s each on 8 vCPUs (AMD EPYC, Intel Xeon).", "DD-RSH-CAM band edges of the host in our DFT code (16 atoms): 27 s on 16 vCPUs (AMD EPYC).", "DD-RSH-CAM relaxation of the host's own cell in our DFT code (16 atoms): 93 s on 8 vCPUs (AMD EPYC).", "DD-RSH-CAM band edges of the host in our DFT code (16 atoms): 83 s on 8 vCPUs (AMD EPYC).", "HSE06 single point of a reference in our DFT code, 2 runs (1 to 12 atoms): 19 to 34 s each on 8 vCPUs (AMD EPYC, Intel Xeon).", "r²SCAN single point, with a search for lower states, in our DFT code, 7 runs (96 atoms): 30 to 318 s each on 8 vCPUs (AMD EPYC, Intel Xeon).", "r²SCAN single point of a reference in our DFT code, 2 runs (1 to 12 atoms): 3 s each on 8 vCPUs (AMD EPYC).", "G₀W₀ of the host in our DFT code (16 atoms): 20 s on 16 vCPUs (AMD EPYC).", "G₀W₀ of a doped supercell in our DFT code (96 atoms): 58 s on 16 vCPUs (AMD EPYC)."]}